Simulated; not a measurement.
{"formula": "AsSeS", "space_group": "P2_1", "property": "Seebeck coefficient against doping and temperature", "of": {"carriers": "holes"}, "method": {"name": "Boltzmann equation at a constant relaxation time, on r²SCAN's bands with spin–orbit coupling and without rVV10", "program": "The DFT code and BoltzTraP2 26.3.1", "known_error": "In our only tests with gaps over 1 eV in r²SCAN, on three oxides and TiCoSb, whose gaps reach 2.2 eV, it fell short of all 14 measured coefficients, typically by a third."}, "notes": ["BoltzTraP2 interpolated the bands from 416 k-points that symmetry leaves distinct, and misses further points near the edges by about 2 meV.", "Each mass is that of one parabolic band with as many holes and the same conductivity or Seebeck coefficient.", "The values without an axis are for grains of all orientations side by side. In so low a symmetry the axes are the conductivity's principal ones, which are found anew at each doping and temperature.", "While one sign of carrier conducts, the coefficient depends on how the relaxation time changes with energy, and not on its length. The second set of values has scattering in proportion to the density of states, which in doped crystals missed measurements by more, nearly always falling short, and sometimes had the wrong sign.", "The highest power factor is sought among the dopings of 10¹⁷ to 10²¹ per cm³ that give the coefficient the carriers' own sign, and leave the Fermi level within 0.5 eV of the gap.", "Doping only moves the Fermi level in the static crystal's bands, which is crude at 10²¹ per cm³. Phonon drag and polarons are left out, and whether the crystal can be so doped or so heated isn't calculated.", "The remaining notes are on the crystal's structure and ground state.", "The gap in r²SCAN+rVV10 is typically 20 to 30% too narrow, by our tests."], "caution": "Some of these results are doubtful; see the notes after them.", "values": {"net_doping_per_cm3": [1e+18, 1e+19, 1e+20, 1e+21], "seebeck_coefficient_microvolt_per_K": {"300 K": [536, 342, 178, 60], "600 K": [660, 462, 271, 104], "900 K": [703, 516, 320, 136]}, "seebeck_coefficient_with_scattering_by_density_of_states_microvolt_per_K": {"300 K": [438, 244, 82, 37], "600 K": [561, 364, 179, 57], "900 K": [626, 435, 243, 84]}, "seebeck_coefficient_by_axis_microvolt_per_K": {"best conducting": {"300 K": [546, 352, 187, 60], "600 K": [664, 467, 274, 96], "900 K": [702, 511, 314, 122]}, "second": {"300 K": [518, 324, 158, 52], "600 K": [645, 447, 259, 117], "900 K": [701, 522, 329, 163]}, "third": {"300 K": [508, 314, 151, 75], "600 K": [654, 457, 272, 135], "900 K": [713, 539, 346, 177]}}, "conductivity_over_relaxation_time_1e18_per_ohm_m_s": {"300 K": [0.029, 0.29, 2.6, 20], "600 K": [0.023, 0.23, 2.2, 17], "900 K": [0.019, 0.18, 1.8, 15]}, "conductivity_over_relaxation_time_by_axis_1e18_per_ohm_m_s": {"best conducting": {"300 K": [0.059, 0.58, 5.6, 45], "600 K": [0.049, 0.49, 4.8, 38], "900 K": [0.04, 0.4, 3.9, 32]}, "second": {"300 K": [0.018, 0.18, 1.5, 8.1], "600 K": [0.012, 0.12, 1.1, 7.9], "900 K": [0.0096, 0.094, 0.91, 7.6]}, "third": {"300 K": [0.011, 0.11, 0.87, 5.3], "600 K": [0.0072, 0.071, 0.67, 5.4], "900 K": [0.0062, 0.061, 0.59, 5.4]}}, "undoped_seebeck_coefficient_microvolt_per_K": {"900 K": 18}, "undoped_seebeck_coefficient_with_scattering_by_density_of_states_microvolt_per_K": {"900 K": 145}, "undoped_seebeck_coefficient_by_axis_microvolt_per_K": {"best conducting": {"900 K": 256}, "second": {"900 K": -271}, "third": {"900 K": -351}}, "undoped_conductivity_over_relaxation_time_1e18_per_ohm_m_s": {"900 K": 0.0027}, "undoped_conductivity_over_relaxation_time_by_axis_1e18_per_ohm_m_s": {"best conducting": {"900 K": 0.0047}, "second": {"900 K": 0.002}, "third": {"900 K": 0.0015}}, "undoped_carriers_of_each_sign_per_cm3": {"900 K": 7.6e+16}, "fermi_level_below_the_valence_band_top_eV": {"300 K": [-0.09, -0.03, 0.05, 0.18], "600 K": [-0.26, -0.14, -0.01, 0.16], "900 K": [-0.45, -0.27, -0.09, 0.13]}, "conductivity_mass_in_electron_masses": {"300 K": [0.97, 0.98, 1.1, 1.4], "600 K": [1.2, 1.2, 1.3, 1.6], "900 K": [1.5, 1.5, 1.6, 1.9]}, "seebeck_mass_in_electron_masses": {"300 K": [1.4, 1.4, 1.7, 2.0], "600 K": [1.8, 1.8, 1.9, 1.9], "900 K": [1.8, 1.8, 1.8, 1.8]}, "highest_power_factor_over_relaxation_time_1e10_W_per_m_K2_s": {"300 K": 10, "600 K": 22, "900 K": 29}, "doping_at_that_power_factor_per_cm3": {"300 K": 4e+20, "600 K": 4e+20, "900 K": 6e+20}, "seebeck_coefficient_at_that_power_factor_microvolt_per_K": {"300 K": 112, "600 K": 160, "900 K": 177}, "gap_of_these_bands_eV": 1.34}, "structure": {"cell": {"a": 6.556, "b": 7.584, "c": 6.626, "beta": 103.28}, "sites": [["As", "2a", 0.2211, 0, 0.3052], ["As", "2a", 0.2375, 0.5078, 0.1132], ["Se", "2a", 0.1043, 0.4035, 0.6061], ["Se", "2a", 0.3041, 0.6287, 0.7955], ["S", "2a", 0.1144, 0.0592, 0.9633], ["S", "2a", 0.3796, 0.7331, 0.324]], "relaxed_in": "r²SCAN+rVV10", "starting_structure": "a calculated one from the Alexandria database"}, "ground_state": {"method": "r²SCAN+rVV10", "program": "dft", "energy_above_hull_meV_per_atom": 82, "magnetic_order": "none"}, "notes_on_the_results": {"notes": ["The undoped crystal's own electrons and holes change the coefficient by 10 μV/K or more up to 10¹⁸ per cm³ at 900 K, and the second set's often at heavier doping and lower temperature too. Those values hang on the gap, and on giving electrons and holes the same relaxation time. r²SCAN usually makes a gap too narrow. HSE06 gives these bands a gap of 1.90 eV.", "The bands have a gap of 1.34 eV, against a gap of 1.39 eV without spin–orbit coupling.", "Within 0.3 eV of their top, the valence bands have maxima at a point near k = (0, 0.37, 0) (2 valleys, in one spin–orbit branch). Here k is in the reciprocal axes of the conventional cell. Valleys with a barrier of under 15 meV between them count as one. Where the coupling parts the spins, a valley that is named for a point may lie beside it.", "The undoped values hang on the gap, and the coefficient above all on the assumption that electrons and holes have the same relaxation time. At 900 K they hold only for a perfect crystal, since a real one's defects can outnumber so few carriers. At 300 and 600 K the gap is too wide for the sums to give them.", "The remaining notes are on the crystal's structure and ground state.", "The crystal's relaxation moved far from the starting structure."]}, "run_times": {"this_property": ["r²SCAN single point, 2 runs (12 atoms): 13 s (36 k-points) and 33 s (126 k-points) on 4 vCPUs (AMD EPYC).", "r²SCAN single point with band energies (12 atoms, 36 k-points, bands at 77 k-points): 13 s on 16 vCPUs (AMD EPYC).", "r²SCAN single point with band energies, 2 runs (12 atoms, 36 k-points): 19 s (bands at 38 k-points) and 21 s (bands at 39 k-points) on 4 vCPUs (AMD EPYC).", "r²SCAN+SOC single point with band energies, 3 runs (12 atoms, 36 k-points): from 37 s (bands at 44 k-points) to 2.0 min (bands at 219 k-points) on 16 vCPUs (AMD EPYC), summing to 4.4 min.", "BoltzTraP2, band interpolation and Boltzmann transport (12 atoms, 20 bands, 416 irreducible k-points): 6 s on 4 vCPUs (AMD EPYC).", "BoltzTraP2, band interpolation and search for valleys (12 atoms, 20 bands, 416 irreducible k-points): 3 s on 4 vCPUs (AMD EPYC).", "Together these used 80 vCPU-minutes."]}}